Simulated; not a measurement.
{"formula": "CeTaO4Br", "space_group": "C2/m", "property": "band gap", "method": {"name": "HSE06, without phonons or spin–orbit coupling, but for the values that name the coupling", "program": "dft", "known_error": "In our three tests on gaps that end in an empty f level, HSE06 without spin–orbit coupling lay 0 to 1.1 eV above the measured optical gap."}, "notes": ["The change that spin–orbit coupling makes to the gap is from HSE06 made self-consistent with it.", "Coordinates of k are in the reciprocal axes of the conventional cell."], "structure": {"cell": {"a": 11.017, "b": 7.24, "c": 6.875, "beta": 110.42}, "sites": [["Ce", "4i", 0.2405, 0, 0.1387], ["Ta", "4i", 0.3734, 0, 0.762], ["O", "4i", 0.3245, 0, 0.4779], ["O", "4i", 0.4445, 0, 0.1419], ["O", "8j", 0.2123, 0.3025, 0.1683], ["Br", "4i", -0.0004, 0, 0.7503]], "relaxed_in": "r²SCAN", "starting_structure": "a calculated one from the Alexandria database"}, "values": {"band_gap_eV": 1.7, "gap_type": "indirect", "valence_top_at": "Γ", "conduction_bottom_at": "zone-boundary point k = (0, 0, 0.5)", "least_direct_gap_eV": 1.75, "least_direct_gap_at": "Γ", "band_gap_with_spin_orbit_eV": 1.59, "least_direct_gap_with_spin_orbit_eV": 1.65}, "ground_state": {"method": "r²SCAN", "program": "dft", "energy_above_hull_meV_per_atom": 89, "band_gap_eV": 0.77, "band_gap_with_spin_orbit_eV": 0.67, "magnetic_order": "none"}, "run_times": {"this_property": ["HSE06 single point with band energies (14 atoms, 60 k-points, bands at 3 k-points): 2.4 min on 16 vCPUs (Intel Xeon).", "HSE06 single point (14 atoms, 18 k-points): 23 s on 16 vCPUs (AMD EPYC).", "HSE06+SOC single point (14 atoms, 18 k-points): 6.2 min on 16 vCPUs (Intel Xeon).", "Together these used 2.4 vCPU-hours."]}}